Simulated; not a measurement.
{"property": "capture of carriers at a defect's level", "host": "crystalline InGaZnO₄, with Ga and Zn ordered in rows", "formula": "InGaZnO4", "space_group": "P2/m", "defect": "N on a site of O", "symbol": "N_O", "level": "(0/-1)", "lies_on": "site 3 of O's 4 kinds (2 Ga and 2 Zn at a mean 2.03 Å in the crystal)", "series": ["Capture at the levels of N_O in crystalline InGaZnO₄, with Ga and Zn ordered in rows", "Capture at the (0/-1) level of N_O in crystalline InGaZnO₄, with Ga and Zn ordered in rows, alone and with a neighbouring defect", "Capture at the (0/-1) level of defects on a site of O in crystalline InGaZnO₄, with Ga and Zn ordered in rows", "Capture at the (0/-1) level of N on an anion's site, in several hosts"], "method": "Every value is calculated by DFT, and not measured, in our plane-wave PAW DFT code. Each is under its method's name: the screened hybrid HSE06; DD-r²SCAN, which is r²SCAN with a share of 1/ε∞ = 0.247 of unscreened exact exchange; the middle-range hybrid HISS; or plain r²SCAN, whose gap is too narrow. The cell has 168 sites, on r²SCAN's lattice, with one mean-value k-point and smooth cutoffs centred on 510 eV (HSE06 and HISS) and 540 eV (DD-r²SCAN and r²SCAN). Each charge's start came from a search of many sites, shapes and spins in r²SCAN and HSE06, on an earlier build. HSE06 relaxed those starts. To find two states that a downhill path joins, one charge's structure is then given the other charge and relaxed. Each method relaxed both states at those spins, and followed each along the line through the minima, with closed shells kept unpolarised. Lower electronic states were searched for at both minima's structures, and not at the other points. The points take a looser SCF tolerance than the default, which moved a test's energy by under 0.2 meV. Where the carrier leaves its orbital on the defect, the difference of the two curves is extended as a straight line. Levels have Kumagai and Oba's correction (Phys. Rev. B 89, 195205), and count from that method's own band edges. The ions beyond the cell are added, as a second vibration that a point charge displaces, to the relaxation energies, Huang–Rhys factors, light, barriers and cross-sections. Cross-sections follow Alkauskas, Yan and Van de Walle (Phys. Rev. B 90, 075202), on each method's anharmonic curves. All take HSE06's electron–phonon coupling with the bands within 26 meV of the edge, uncorrected for the cell's charge, and a point charge's Sommerfeld factor at HSE06's harmonic mean mass. That analysis is by our own code. There is no spin–orbit coupling, dispersion term, vibrational entropy or narrowing of the gap by vibrations.", "lab_check": {"result": "This kind missed most of the marks that were set before it was compared with measurements. Only its levels passed. The figures are HSE06's, mostly for Si, Ge and GaN, and no gate oxide or silicon nitride was checked.", "levels": "Passed in HSE06 and DD-r²SCAN, and missed in the other two. 55 of 57 were found, and missed by 0.13 eV on average (10% of the gap), and by up to 0.67. DD-r²SCAN's missed by 0.13, HISS's by 0.18 and r²SCAN's by 0.28. Differences within a host missed by 0.14 eV, which is 90% of their mean size, though those over 0.2 eV had the right sign in 93% of pairs. The only three in oxides (Ga₂O₃ and ZnO) were all about 0.4 eV too shallow (34 to 71% of their depth). HSE06's gaps of GaN and AlN are 8% too narrow, and the other hybrids' 5 to 16% too wide. Oxides' gaps may be further off.", "relaxation_energies": "Missed. 20 were too large by 0.17 eV on average (53% of the measured mean), as an offset and not a factor, and the other hybrids' were larger still. In GaN about 0.07 eV of that comes from how the measured ones are defined. Changes within a host were good to 28%, and those over 0.1 eV had the right sign in 96% of pairs. Ten phonon energies were 37% too low, largely as they leave out the ions beyond the cell.", "light": "Missed. All 16 energies were too low, by 0.45 eV on average (17%; DD-r²SCAN's missed by 12% and HISS's by 11%) and by up to 1.3 in ZnO, though changes over 0.2 eV within a host all had the right sign. Ten widths in GaN were within 11% on average, but their order was unreliable.", "cross_sections": "Missed badly. 30 of 44 got a value. The 16 that release under three times their relaxation energy were off by a median factor of 10, and by up to 10⁵. The other 14 were off by a median factor of about 6,000, and by up to 10¹⁰ or more, nearly all too low, as were all 7 at attractive centres.", "barriers": "Missed. The cross-sections' own had a value for only 11, which missed by 0.02 eV on average, or as much as their size. Of the 16 classical barriers on the curves, 8 were under 0.1 eV, and the rest were 0.12 to 2.3 eV. So a high barrier or a small cross-section here doesn't show that the real capture is slow."}, "known_error": "A random sample, of 69 levels of 25 defects, was repeated in HSE06 in a cell about twice as large, at one k-point. In gaps over 2 eV the levels moved by 0.3% of the gap on average, the relaxation energies by 1.5% of their mean and the barriers by 5% of theirs. In narrower gaps those were 1.3%, 7% and 27%, the last mostly in a few cases. Cross-sections typically moved under twofold, but at worst by over 10⁵ (in Ge). By the later, fuller set of those repeats, about one in nine distances between the minima, and one in seven Huang–Rhys factors, moved by 10% or more. Searching 26 crossings in all coordinates changed their barriers by about 20% of their mean, and lowered 5 by over 0.1 eV. In a small cell, VASP's HSE06 repeated 172 sums of the two relaxation energies to 0.3% of their mean in the wider gaps, and to 0.5% in the narrower. In one more it ended in another electronic state, and was 55% higher. A barrier that rests on an extended curve is rough. Searching 61 defects again, with three times the random moves, found a lower state at 7 of their 183 stable charges (4%).", "definitions": "Q is the mass-weighted distance along the straight line from the higher charge's minimum (x = 0) to the lower's (x = 1). A charge's relaxation energy is its energy at the other's structure above its own minimum. Its phonon energy is from the cell's curvature along Q about that minimum, and its Huang–Rhys factor counts the phonons in its relaxation. A barrier on the curves is the least classical energy at which the two states meet, with the carrier at its band's edge. Tunnelling or a crossing off the line can make a real activation energy far lower, and a repulsive centre's field adds to it. Marcus's is (released − λ)²/4λ, for the mean relaxation energy λ, where the two are within twofold. A capture is inverted if it releases more than the final charge's relaxation energy. Light's energies are vertical ones, between the level and that band's edge. They're given where they lie in the gap and both charges keep the carrier on the defect, and don't show that it glows. A width is at half height, for a Gaussian. It takes one vibration along the line for all those in the cell, and so is narrower than they would give wherever soft and stiff ones both take part. A cross-section is for direct capture by many phonons alone, into one final structure, and is the coefficient over √(3kT/m), with the density-of-states mass. It leaves out capture through excited or hydrogen-like states, other vibrations, Auger capture and light, so a real one can be far larger. The carrier is taken to be in its band, though many oxides trap holes by themselves. A host's atom between the sites, with an empty site beside it, has sometimes just swung aside by about 1 Å, with its bonds whole. A small v is a vacancy.", "band_gap_eV": {"HSE06": 3.02, "DD-r²SCAN": 4.08, "HISS": 4.04, "r²SCAN": 1.79}, "level_above_valence_band_eV": {"HSE06": 2.14, "DD-r²SCAN": 2.86, "HISS": 2.8, "r²SCAN": 1.29}, "distance_between_the_minima_u½Å": {"HSE06": 3.44, "DD-r²SCAN": 3.62, "HISS": 3.74, "r²SCAN": 3.06}, "longest_move_of_an_atom_Å": {"HSE06": 0.22, "DD-r²SCAN": 0.23, "HISS": 0.25, "r²SCAN": 0.18}, "part_of_each_relaxation_energy_from_ions_beyond_the_cell_eV": 0.26, "states": [{"charge": 0, "net_spin_μB": 1, "structure_in_HSE06": "One N lies on a 4-fold site of O, with 2 Ga at 1.92 Å and 1 Zn at 1.98 Å.", "relaxation_energy_eV": {"HSE06": 1.03, "DD-r²SCAN": 1.18, "HISS": 1.27, "r²SCAN": 0.79}, "phonon_energy_meV": {"HSE06": 24, "DD-r²SCAN": 25, "HISS": 25, "r²SCAN": 23}, "Huang_Rhys_factor": {"HSE06": 36.0, "DD-r²SCAN": 40.0, "HISS": 43.0, "r²SCAN": 27.0}}, {"charge": -1, "net_spin_μB": 0, "structure_in_HSE06": "One N lies on a 4-fold site of O, with 2 Ga at 1.87 Å and 2 Zn at 1.93 to 2.08 Å.", "relaxation_energy_eV": {"HSE06": 1.18, "DD-r²SCAN": 1.27, "HISS": 1.34, "r²SCAN": 0.99}, "phonon_energy_meV": {"HSE06": 29, "DD-r²SCAN": 29, "HISS": 29, "r²SCAN": 28}, "Huang_Rhys_factor": {"HSE06": 36.0, "DD-r²SCAN": 39.0, "HISS": 41.0, "r²SCAN": 29.0}}], "electron_capture": {"reaction": "N_O(0) + e⁻ → N_O(-1)", "centre": "neutral", "energy_released_eV": {"HSE06": 0.88, "DD-r²SCAN": 1.23, "HISS": 1.25, "r²SCAN": 0.5}, "barrier_on_the_curves_eV": {"HSE06": 0.02, "DD-r²SCAN": 0.0, "HISS": 0.0, "r²SCAN": 0.06}, "Marcus's_barrier_eV": {"HSE06": 0.01, "DD-r²SCAN": 0.0, "HISS": 0.0, "r²SCAN": 0.04}, "absorbed_light_that_frees_the_carrier_eV": {"HSE06": 1.91, "DD-r²SCAN": 2.4, "HISS": 2.51, "r²SCAN": 1.29}, "direct_multiphonon_cross_section_at_300_K_cm²": {"HSE06": 9.2e-16, "DD-r²SCAN": 2.4e-15, "HISS": 2.3e-15, "r²SCAN": 1.5e-16}, "its_range_among_the_hybrids_in_decades": 0.4, "in_HSE06": {"coupling_eV_per_u½Å": 0.012, "coupling_taken_at": "N_O(-1)", "Sommerfeld_factor_at_300_K": 1.0, "coefficient_at_300_K_cm³_per_s": 2.1e-08, "cross_section_cm²": {"150 K": 1.2e-15, "450 K": 7.5e-16}, "its_activation_energy_near_300_K_eV": -0.01}}, "hole_capture": {"reaction": "N_O(-1) + h⁺ → N_O(0)", "centre": "attractive", "energy_released_eV": {"HSE06": 2.14, "DD-r²SCAN": 2.86, "HISS": 2.8, "r²SCAN": 1.29}, "Marcus's_barrier_eV": {"HSE06": 0.24, "DD-r²SCAN": 0.54, "HISS": 0.43, "r²SCAN": 0.05}, "emitted_light_eV": {"HSE06": 1.11, "DD-r²SCAN": 1.68, "HISS": 1.53, "r²SCAN": 0.5}, "its_width_at_0_K_eV": {"HSE06": 0.42, "DD-r²SCAN": 0.45, "HISS": 0.46, "r²SCAN": 0.38}, "doubts_on_the_cross_section": "With the coupling at N_O(-1) instead, HSE06 gives 1.2e-18 cm². An attractive centre often captures much faster through its hydrogen-like states. A value over 2.1e-14 cm² passes what s-wave scattering allows at 300 K, so it only shows that the capture is very fast.", "direct_multiphonon_cross_section_at_300_K_cm²": {"HSE06": 1.7e-17, "DD-r²SCAN": 5.5e-22, "HISS": 3.9e-20, "r²SCAN": 3.6e-14}, "its_range_among_the_hybrids_in_decades": 4.5, "in_HSE06": {"coupling_eV_per_u½Å": 0.031, "coupling_taken_at": "N_O(0)", "Sommerfeld_factor_at_300_K": 18.0, "coefficient_at_300_K_cm³_per_s": 1.3e-10, "cross_section_cm²": {"150 K": 6.5e-18, "450 K": 5.6e-17}, "its_activation_energy_near_300_K_eV": 0.06}}, "agreement_between_methods": {"the_level_lies": {"in the gap's upper half": "HSE06, DD-r²SCAN, HISS and r²SCAN"}, "the_lower_barrier_on_the_curves_is": {"the electron's": "HSE06, DD-r²SCAN, HISS and r²SCAN"}, "the_electron's_capture_is": {"not inverted": "HSE06, DD-r²SCAN, HISS and r²SCAN"}, "the_hole's_capture_is": {"inverted": "HSE06, DD-r²SCAN, HISS and r²SCAN"}, "range_of_λ_among_the_hybrids_as_percent_of_its_mean": 16}, "atoms_in_HSE06": {"orbital_that_takes_the_carrier": "By Löwdin's projections at x = 0.5 and one k-point, which can make like atoms differ, it has 68% on N1 (mostly p), and 1% on the half of the atoms that is furthest from the defect.", "bonds_and_near_distances_that_change_most_Å_from_0_to_-1": ["Zn2–N1 2.501 → 2.077", "Ga1–O2 2.202 → 2.370", "Ga2–O1 2.200 → 2.352", "Zn2–O4 1.953 → 2.083", "Zn2–O3 1.988 → 2.062", "O1–Zn3 1.983 → 1.928"], "columns": "atom | place at x = 0, in Å from the defect's middle | move to x = 1, in Å | moments at x = 0 and 1, in μB | Bader charges likewise", "nearest_atoms": ["N1 | 0.00 0.00 0.00 | 0.01 0.01 0.20 | 0.74 0.00 | -1.21 -1.64", "Ga1 | -1.64 0.98 -0.15 | 0.07 -0.04 0.00 | 0.02 0.00 | 1.93 1.89", "Ga2 | 0.03 -1.91 -0.15 | 0.00 0.08 0.01 | 0.02 0.00 | 1.93 1.90", "Zn1 | 1.70 0.98 -0.19 | -0.05 -0.03 0.00 | 0.03 0.00 | 1.31 1.29", "Zn2 | 0.08 0.04 2.50 | -0.02 -0.01 -0.22 | 0.03 0.00 | 1.34 1.33", "O1 | 0.00 -1.87 2.05 | 0.00 -0.11 0.15 | 0.03 0.00 | -1.33 -1.35", "O2 | -1.62 0.94 2.05 | -0.09 0.05 0.16 | 0.03 0.00 | -1.33 -1.35", "O3 | 1.78 1.02 2.19 | 0.07 0.04 0.09 | 0.01 0.00 | -1.34 -1.35", "Zn3 | 1.71 -2.81 2.42 | 0.01 -0.01 0.01 | 0.00 0.00 | 1.36 1.35", "O4 | 0.09 0.05 4.45 | 0.00 0.00 -0.09 | 0.00 0.00 | -1.31 -1.30"]}, "curves_in_HSE06": {"columns": "x | Q in u½Å | the cell's energy in eV above its own minimum, of N_O(0) | of N_O(-1). Brackets mark a point that the curve leaves out, as one charge's electrons are changing their state there or before it, and a dash one that wasn't obtained.", "points": ["-1.65 | -5.68 | 2.612 | (5.174)", "-0.83 | -2.84 | 0.613 | 2.696", "-0.42 | -1.43 | 0.150 | 1.725", "0.00 | 0.00 | 0.000 | 0.922", "0.25 | 0.86 | 0.051 | 0.544", "0.50 | 1.72 | 0.201 | 0.255", "0.75 | 2.58 | 0.442 | 0.068", "1.00 | 3.44 | 0.773 | 0.000", "1.37 | 4.70 | 1.434 | 0.178", "1.65 | 5.70 | 2.174 | 0.648", "1.92 | 6.60 | 3.148 | 1.459", "2.16 | 7.43 | (4.459) | 2.673"]}, "host_crystal": {"primitive_cell_Å": ["6.6346 0.0248 0.0275", "-1.6479 2.8543 0.0000", "1.6985 0.9806 8.6074"], "supercell_matrix": [[-2, -3, 1], [0, 3, -1], [-1, -3, -1]], "nearest_image_Å": 13.2, "means_over_directions_in_r²SCAN": {"optical_permittivity": 4.05, "static_permittivity": 11.9, "mean_longitudinal_optical_phonon_meV": 70}, "masses_of_one_band_and_valley_in_HSE06": {"electron": {"density_of_states": 0.25, "harmonic_mean": 0.25}, "hole": {"density_of_states": 2.1, "harmonic_mean": 1.7}}}, "run_times": ["HSE06 relaxation and search for lower electronic states in our DFT code, 3 runs (168 atoms): 20 to 27 s each on one H200.", "HSE06 in our DFT code: both charges' relaxations, the points of both curves, and the searches for lower electronic states (168 atoms): 190 s on one H200.", "HSE06 relaxation of the perfect supercell, and band edges in the primitive cell, in our DFT code (168 atoms): 20 s on one H200.", "HSE06 electron–phonon couplings with the band edges in our DFT code (168 atoms): 141 s on one H200.", "DD-r²SCAN in our DFT code: both charges' relaxations, the points of both curves, and the searches for lower electronic states (168 atoms): 253 s on one H200.", "DD-r²SCAN relaxation of the perfect supercell, and band edges in the primitive cell, in our DFT code (168 atoms): 27 s on one H200.", "HISS in our DFT code: both charges' relaxations, the points of both curves, and the searches for lower electronic states (168 atoms): 260 s on one H200.", "HISS relaxation of the perfect supercell, and band edges in the primitive cell, in our DFT code (168 atoms): 41 s on one H200.", "r²SCAN in our DFT code: both charges' relaxations, the points of both curves, and the searches for lower electronic states (168 atoms): 526 s on 32 vCPUs (AMD EPYC).", "r²SCAN relaxation of the perfect supercell, and band edges in the primitive cell, in our DFT code (168 atoms): 18 s on 32 vCPUs (AMD EPYC)."]}